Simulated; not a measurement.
{"formula": "Ba2YTaO6", "space_group": "I4/m", "property": "point defect", "of": {"defect": "interstitial H"}, "method": {"name": "HSE06 supercell at one k-point, with the atoms held where r²SCAN left them after a search in PBEsol, and corrected for its size", "program": "VASP 6.6.1, with our DFT code for the band gap and the permittivities, and pydefect 0.10.1 for the correction", "known_error": "Hydrogen's levels were 0.09 eV from measured ones on average in eight semiconductors, though in wide gaps it came out deep where a shallow state is also seen."}, "notes": ["Charges from +1 to −1 were calculated, in a supercell of 60 atoms whose images lie 10.3 Å apart. There, at one mean-value k-point, away from Γ, VASP relaxed twelve defect structures with PBEsol, and then, with r²SCAN, the best at each charge that the defect held. A relaxation stops, often at its first step in the second functional, once it is predicted to gain under 4 meV more in the first or 8 meV in the second, and that gain is counted. One that runs out of steps may have up to 50 meV left. The size correction (after Kumagai and Oba) uses a static permittivity of 34 to 36 by axis.", "Only its likeliest places were calculated, so a lower one may have been missed. Only the nearest neighbours are listed, so longer bonds may be left out.", "In such a compound of Ta, HSE06's gap may be too wide as well as too narrow, and the levels' depths err with it.", "The remaining notes are on the crystal's structure and ground state.", "In a wide-gap oxide of Ti, V, Nb, Ta, Mo or W, the gap in r²SCAN is typically 0 to 15% below the measured edge of absorption, by our tests."], "values": {"host_band_gap_eV": 5.06, "stable_charges": [1, -1], "transition_levels": [{"charges": "+1/-1", "above_valence_band_eV": 4.08, "below_conduction_band_eV": 0.98}]}, "structure": {"cell": {"a": 5.965, "c": 8.48}, "sites": [["Ba", "4d", 0, 0.5, 0.25], ["Y", "2a", 0, 0, 0], ["Ta", "2b", 0, 0, 0.5], ["O", "4e", 0, 0, 0.2645], ["O", "8h", 0.2394, 0.29, 0]], "relaxed_in": "r²SCAN", "starting_structure": "a calculated one from the Materials Project"}, "ground_state": {"method": "r²SCAN", "program": "our DFT code", "energy_above_hull_meV_per_atom": 0, "magnetic_order": "none"}, "notes_on_the_results": {"notes": ["VASP then ran HSE06 on four of the defect's structures and on the perfect cell, with the atoms held. Those are the states that were stable in r²SCAN or might become so, and the hybrid hasn't tested any other charge. The valence-band top is the perfect cell's highest level, moved by r²SCAN's step from its k-point to the true top, and the gap of 5.1 eV is HSE06's by our DFT code. These values leave out spin–orbit coupling, which narrows the ground state's gap by 0.07 eV.", "As the Fermi level rises through the gap, the defect's charge goes from +1 to −1. (+1/−1) lies 4.08 eV above the valence-band top and 0.98 eV below the conduction-band bottom. It takes more than one electron at once (negative U), and there the charge 0 lies 0.97 eV higher by a hydrogen-like estimate.", "Counting from the valence-band top, the study from r²SCAN's energies, in the same gap, has (+1/−1) at 4.01 eV.", "At a charge of +1, it has 1 O at 0.98 Å. At a charge of −1, it has 1 Ta at 1.87 Å, 2 O at 2.16 Å and 2 Ba at 2.47 Å, and 2 O atoms have moved 0.6 to 0.7 Å away from it."]}, "run_times": {"this_property": ["Our DFT code, HSE06 single point with band energies (10 atoms, 4×4×4 k-mesh, bands at 2 k-points): 33 s on 16 vCPUs (Intel Xeon).", "Our DFT code, r²SCAN single point with band energies (10 atoms, 5×5×5 k-mesh, bands at 4 k-points): 14 s on 4 vCPUs (Intel Xeon).", "Our DFT code, r²SCAN DFPT Γ-point phonons, permittivity and Born charges with their ground state (10 atoms, 4×4×4 k-mesh, further k-points of its own for the field's response): 20 s on 16 vCPUs (AMD EPYC).", "pydefect, finite-size charge corrections, 17 runs: 2 to 3 s each on 4 vCPUs (AMD EPYC), summing to 40 s.", "Its runs, timed or not, include those on the perfect crystal, and the semilocal search for the defect's structures."]}}